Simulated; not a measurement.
{"material": "Ta₂Si on O-terminated diamond(001)", "family": "contacts to diamond", "design": {"semiconductor": "diamond", "face": "(001)", "contact": "Ta2Si", "termination": "O"}, "name": "Ta₂Si on O-terminated diamond(001)", "semiconductor": "diamond", "semiconductor_face": "(001)", "contact": "Ta2Si", "contact_structure": "CuAl₂ type", "contact_space_group": "I4/mcm", "spin": "none, so any magnetic order is left out", "terminating_element": "O", "segregated_element": null, "method": "Periodic cells of alternating semiconductor and contact, each with two interfaces and its own orientation of the contact, which takes the strain. The learned potential PET-MAD chose each cell's endings and arrangement. Our DFT code then relaxed all but the semiconductor's middle in r²SCAN (PAW, 480 eV). A barrier joins r²SCAN's Fermi level to the bulk's HSE06 band edges through the electrostatic potential in that middle, with spin–orbit coupling in the valence edge. It and the interface energy are means of the cell's two interfaces. The interface energy is against the bulk semiconductor and the strained contact, whose strain energy is the learned potential's, at the chemical potentials given, which are in the middle of any range that is left free, and against the pure element for any added atoms. That with no reservoir has each cell at the potentials that favour it least, of those that the two crystals allow. A relaxation has settled once its forces are under 0.12 eV/Å and the next step promises under 0.03 eV, or once they are under 0.35 eV/Å and two steps have gained under 0.03 eV.", "check_against_measurements": {"summary": "This method failed its comparison with measurements on such contacts. Against published hole barriers of 38 contacts on bare or terminated diamond, it was 0.62 eV off (root mean square), and 0.31 eV too high on average. The difference between two contacts or terminations was 0.66 eV off, which ties with the 0.67 eV of predicting none. Compounds and interface energies are unchecked. That comparison came before terminated faces were made to keep their order, and a rerun of most of those cases was no better. The calculated gap is 5.30 eV, against a measured 5.47 (as quoted by Baumann and Nemanich, Journal of Applied Physics 83, 2072, 1998). So these values are this method's, and aren't known to be a real contact's.", "properties": {}}, "notes": ["with one cell, the barrier is that of the arrangement found, and another search could give a different one", "the interface energy includes the added atoms' binding, against their own gas or crystal, so it can be negative", "every interface is clean and at 0 K; the search lets the outer 3 to 4 Å of each crystal mix, which for a reactive metal can take up most or all of the contact, as that may be only 11 Å thick", "the search is short and can miss the lowest arrangement, and the barriers have no image lowering or band bending", "the k-mesh is shifted to leave out the zone's centre, so states at a band's very edge aren't sampled; a negative barrier means that the Fermi level lies in the band, and its size is rough", "VASP supplied the band edges' small steps from the k-mesh to the true extrema, and the spin–orbit shift", "each face has one terminating atom for each of its outer atoms, and the search favoured arrangements that keep that layer on it under the contact"], "caution": "Some of these results are doubtful; see the notes after them.", "electron_barrier_eV": 3.18, "hole_barrier_eV": 2.11, "hse06_band_gap_eV": 5.3, "interface_energy_J_per_m2": -2.18, "interface_energy_with_no_reservoir_J_per_m2": -2.18, "values_are": "means over the cells", "cells_without_a_result": 0, "barrier_standard_error_eV": 0.52, "barrier_standard_error_is": "from the 0.52 eV by which such a contact's cells usually scatter", "chemical_potentials_against_the_elements_eV": {"C": 0.0, "Ta": -0.46, "Si": -0.92}, "cells": [{"contact_face": "(101)", "contact_strains_percent": [3.2, -0.1], "area_angstrom2": 50.7, "formula": "C144O16Si16Ta32", "electron_barrier_eV": 3.18, "hole_barrier_eV": 2.11, "interface_energy_J_per_m2": -2.18, "k_mesh": [6, 4, 1], "largest_force_eV_per_angstrom": 0.276, "relaxation_settled": false, "thickest_mixed_layer_angstrom": 0.0, "contact_atoms": 48, "contact_atoms_over_3.6_angstrom_from_the_semiconductors": 36, "structure_from_the_learned_potential": {"lattice_angstrom": [[-5.035, 0.0, 0.0], [-2.518, -10.071, 0.0], [2.157, -1.616, 34.191]], "species": ["Ta", "Ta", "Si", "Si", "Ta", "Ta", "Ta", "Ta", "Si", "Si", "Ta", "Ta", "O", "O", "O", "O", "O", "O", "O", "O", "C", "C", "C", "C", "C", "C", "C", "C", "C", "C", "C", "C", "C", "C", "C", "C", "C", "C", "C", "C", "C", "C", "C", "C", "C", "C", "C", "C", "C", "C", "C", "C", "C", "C", "C", "C", "C", "C", "C", "C", "C", "C", "C", "C", "C", "C", "C", "C", "C", "C", "C", "C", "C", "C", "C", "C", "C", "C", "C", "C", "C", "C", "C", "C", "C", "C", "C", "C", "C", "C", "C", "C", "C", "C", "C", "C", "C", "C", "C", "C", "C", "C", "C", "C", "C", "C", "C", "C", "C", "C", "C", "C", "C", "C", "C", "C", "C", "C", "C", "C", "C", "C", "C", "C", "C", "C", "C", "C", "C", "C", "C", "C", "C", "C", "C", "C", "C", "C", "C", "C", "C", "C", "C", "C", "C", "C", "C", "C", "C", "C", "C", "C", "C", "C", "C", "C", "C", "C", "C", "C", "C", "C", "C", "C", "O", "O", "O", "O", "O", "O", "O", "O", "Ta", "Ta", "Ta", "Si", "Si", "Ta", "Ta", "Ta", "Si", "Si", "Ta", "Ta", "Ta", "Ta", "Si", "Si", "Ta", "Ta", "Ta", "Ta", "Si", "Si", "Ta", "Ta", "Ta", "Ta", "Si", "Si", "Ta", "Ta", "Ta", "Ta", "Si", "Si", "Ta", "Ta"], "cartesian_positions_angstrom": [[-2.423, -7.248, -12.049], [-1.151, -2.093, -11.872], [-6.217, -4.851, -11.758], [-7.342, -9.92, -11.66], [-4.83, -9.16, -11.639], [-3.647, -4.137, -11.497], [-4.956, -6.406, -10.204], [-3.701, -1.772, -10.082], [-1.347, -0.386, -9.73], [-2.457, -6.188, -9.655], [-6.278, -8.817, -9.468], [-1.14, -3.697, -9.441], [-4.913, -5.038, -8.453], [-2.679, -10.067, -8.445], [-4.933, -2.458, -8.42], [-2.517, -2.538, -8.406], [-5.05, -7.618, -8.386], [-2.526, -7.524, -8.373], [-2.552, -0.092, -8.353], [-2.386, -5.053, -8.321], [-4.577, -5.056, -7.103], [-4.572, -2.493, -7.076], [-0.462, 0.004, -7.07], [-2.926, -2.518, -7.07], [-5.432, -7.552, -7.061], [-2.111, -7.522, -7.049], [-2.913, -5.059, -7.038], [-2.125, -0.026, -7.024], [-4.945, -3.774, -6.277], [-5.031, -1.252, -6.255], [-5.021, -6.3, -6.258], [-2.53, -8.799, -6.256], [-2.589, -3.784, -6.244], [-5.048, -8.821, -6.237], [-2.519, -1.274, -6.221], [-2.512, -6.294, -6.21], [-1.251, -3.778, -5.424], [-1.253, -1.33, -5.34], [-6.3, -8.871, -5.34], [-3.782, -1.203, -5.33], [-3.783, -8.754, -5.337], [-6.279, -6.234, -5.341], [-3.775, -6.348, -5.328], [-3.776, -3.782, -5.282], [-6.284, -5.021, -4.468], [-1.258, -0.002, -4.466], [-1.256, -2.54, -4.462], [-6.298, -7.553, -4.464], [-3.778, -2.51, -4.439], [-3.781, -5.051, -4.434], [-3.779, 0.003, -4.429], [-3.777, -7.553, -4.43], [-5.036, -10.071, -3.561], [-5.036, -7.553, -3.561], [-5.036, -5.036, -3.561], [-2.518, -10.071, -3.561], [-2.518, -7.553, -3.561], [-2.518, -5.036, -3.561], [-2.518, -2.518, -3.561], [-5.036, -2.518, -3.561], [-5.036, -8.812, -2.67], [-5.036, -6.294, -2.67], [-5.036, -3.777, -2.67], [-2.518, -8.812, -2.67], [-2.518, -6.294, -2.67], [-2.518, -3.777, -2.67], [-2.518, -1.259, -2.67], [-5.036, -1.259, -2.67], [-1.259, -1.259, -1.78], [-3.777, -8.812, -1.78], [-3.777, -6.294, -1.78], [-3.777, -1.259, -1.78], [-6.294, -8.812, -1.78], [-6.294, -6.294, -1.78], [-1.259, -3.777, -1.78], [-3.777, -3.777, -1.78], [-3.777, -10.071, -0.89], [-3.777, -7.553, -0.89], [-3.777, -5.036, -0.89], [-3.777, 0.0, -0.89], [-6.294, -7.553, -0.89], [-6.294, -5.036, -0.89], [-1.259, -2.518, -0.89], [-3.777, -2.518, -0.89], [-5.036, -2.518, 0.0], [-2.518, -10.071, 0.0], [-2.518, -7.553, 0.0], [-2.518, -2.518, 0.0], [-5.036, -10.071, 0.0], [-5.036, -7.553, 0.0], [-5.036, -5.036, 0.0], [-2.518, -5.036, 0.0], [-5.036, -1.259, 0.89], [-2.518, -8.812, 0.89], [-2.518, -6.294, 0.89], [-2.518, -1.259, 0.89], [-5.036, -8.812, 0.89], [-5.036, -6.294, 0.89], [-5.036, -3.777, 0.89], [-2.518, -3.777, 0.89], [-3.777, -3.777, 1.78], [-3.777, -1.259, 1.78], [-6.294, -8.812, 1.78], [-1.259, -3.777, 1.78], [-1.259, -1.259, 1.78], [-3.777, -8.812, 1.78], [-3.777, -6.294, 1.78], [-6.294, -6.294, 1.78], [-3.777, -2.518, 2.67], [-6.294, -10.071, 2.67], [-6.294, -7.553, 2.67], [-1.259, -2.518, 2.67], [-3.777, -10.071, 2.67], [-3.777, -7.553, 2.67], [-3.777, -5.036, 2.67], [-1.259, -5.036, 2.67], [-2.518, -5.036, 3.561], [-2.518, -2.518, 3.561], [-5.036, -10.071, 3.561], [-5.036, -5.036, 3.561], [-5.036, -2.518, 3.561], [-2.518, -10.071, 3.561], [-2.518, -7.553, 3.561], [-5.036, -7.553, 3.561], [-5.037, -1.258, 4.436], [-2.51, -1.258, 4.444], [-2.513, -8.806, 4.448], [-5.04, -3.779, 4.448], [-5.045, -8.812, 4.451], [-5.049, -6.296, 4.456], [-2.514, -3.779, 4.454], [-2.518, -6.294, 4.458], [-3.777, -8.819, 5.306], [-3.788, -6.297, 5.31], [-3.783, -3.77, 5.313], [-3.783, -1.238, 5.316], [-1.245, -1.278, 5.332], [-1.253, -3.798, 5.371], [-6.304, -8.79, 5.375], [-6.3, -6.292, 5.395], [-3.794, -7.563, 6.172], [-3.781, -5.036, 6.168], [-1.24, -0.027, 6.174], [-3.782, -2.472, 6.172], [-1.233, -2.556, 6.251], [-6.3, -10.04, 6.25], [-1.259, -5.039, 6.326], [-6.316, -7.546, 6.328], [-2.565, -2.524, 7.07], [-2.496, -0.008, 7.087], [-2.6, -5.039, 7.133], [-4.981, -7.558, 7.146], [-2.626, -7.555, 7.161], [-2.551, -10.068, 7.139], [-4.969, -2.522, 7.153], [-4.957, -5.037, 7.172], [-2.334, -1.273, 7.798], [-2.9, -3.769, 7.91], [-4.669, -8.85, 7.929], [-2.982, -6.289, 7.969], [-2.988, -8.84, 7.974], [-4.621, -6.29, 7.988], [-4.556, -3.771, 7.991], [-5.034, -1.252, 8.018], [-1.364, -1.286, 8.694], [-4.118, -1.194, 9.038], [-2.352, -3.722, 9.155], [-5.164, -8.885, 9.223], [-2.559, -6.367, 9.286], [-5.053, -6.309, 9.324], [-2.69, -8.851, 9.329], [-4.837, -3.683, 9.357], [-4.036, -7.755, 10.52], [-3.319, -2.736, 10.577], [-6.562, -9.853, 10.777], [-2.618, -5.555, 10.829], [-1.577, -0.665, 10.993], [-5.148, -4.912, 11.046], [-6.602, -7.288, 12.485], [-5.436, -2.217, 12.552], [-4.054, -6.471, 12.787], [-2.929, -1.4, 12.802], [-4.078, -9.16, 13.069], [-2.766, -4.099, 13.095], [-5.379, -4.821, 14.358], [-6.685, -9.829, 14.364], [-5.317, -7.503, 14.714], [-4.078, -2.48, 14.734], [-2.795, -6.773, 15.079], [-1.566, -1.746, 15.098], [-2.801, -4.204, 16.292], [-4.054, -9.228, 16.275], [-6.571, -8.505, 16.643], [-5.316, -3.479, 16.649], [-5.27, -6.158, 16.996], [-4.016, -1.125, 16.99], [-2.829, -6.808, 18.22], [-1.57, -1.786, 18.214], [-2.784, -9.497, 18.565], [-1.538, -4.46, 18.584], [-5.296, -8.76, 18.923], [-4.054, -3.741, 18.934], [-5.312, -6.194, 20.134], [-4.001, -1.178, 20.126], [-1.517, -0.419, 20.45], [-2.814, -5.43, 20.52], [-2.709, -8.129, 20.848], [-1.429, -3.13, 20.89]]}, "structure_relaxed_in_r2scan": {"lattice_angstrom": [[-5.035, 0.0, 0.0], [-2.518, -10.071, 0.0], [1.977, -1.832, 34.3]], "species": ["Ta", "Ta", "Si", "Si", "Ta", "Ta", "Ta", "Ta", "Si", "Si", "Ta", "Ta", "O", "O", "O", "O", "O", "O", "O", "O", "C", "C", "C", "C", "C", "C", "C", "C", "C", "C", "C", "C", "C", "C", "C", "C", "C", "C", "C", "C", "C", "C", "C", "C", "C", "C", "C", "C", "C", "C", "C", "C", "C", "C", "C", "C", "C", "C", "C", "C", "C", "C", "C", "C", "C", "C", "C", "C", "C", "C", "C", "C", "C", "C", "C", "C", "C", "C", "C", "C", "C", "C", "C", "C", "C", "C", "C", "C", "C", "C", "C", "C", "C", "C", "C", "C", "C", "C", "C", "C", "C", "C", "C", "C", "C", "C", "C", "C", "C", "C", "C", "C", "C", "C", "C", "C", "C", "C", "C", "C", "C", "C", "C", "C", "C", "C", "C", "C", "C", "C", "C", "C", "C", "C", "C", "C", "C", "C", "C", "C", "C", "C", "C", "C", "C", "C", "C", "C", "C", "C", "C", "C", "C", "C", "C", "C", "C", "C", "C", "C", "C", "C", "C", "C", "O", "O", "O", "O", "O", "O", "O", "O", "Ta", "Ta", "Ta", "Si", "Si", "Ta", "Ta", "Ta", "Si", "Si", "Ta", "Ta", "Ta", "Ta", "Si", "Si", "Ta", "Ta", "Ta", "Ta", "Si", "Si", "Ta", "Ta", "Ta", "Ta", "Si", "Si", "Ta", "Ta", "Ta", "Ta", "Si", "Si", "Ta", "Ta"], "cartesian_positions_angstrom": [[-2.318, -7.28, -12.092], [-1.073, -2.117, -11.96], [-6.144, -4.86, -11.836], [-7.27, -9.976, -11.747], [-4.747, -9.127, -11.651], [-3.591, -4.13, -11.487], [-4.926, -6.395, -10.208], [-3.597, -1.708, -10.026], [-1.255, -0.335, -9.732], [-2.453, -5.93, -9.735], [-6.603, -8.603, -9.656], [-1.029, -3.627, -9.559], [-4.879, -5.008, -8.46], [-2.602, -10.081, -8.405], [-4.904, -2.43, -8.408], [-2.475, -2.539, -8.38], [-5.209, -7.592, -8.443], [-2.673, -7.484, -8.306], [-2.505, -0.046, -8.426], [-2.309, -5.035, -8.27], [-4.565, -5.047, -7.123], [-4.564, -2.496, -7.078], [-0.438, 0.005, -7.059], [-2.912, -2.517, -7.066], [-5.487, -7.543, -7.1], [-2.161, -7.526, -7.03], [-2.897, -5.048, -7.028], [-2.122, -0.009, -7.076], [-4.938, -3.777, -6.28], [-5.021, -1.254, -6.25], [-5.031, -6.292, -6.281], [-2.54, -8.804, -6.237], [-2.581, -3.776, -6.229], [-5.06, -8.811, -6.267], [-2.506, -1.26, -6.245], [-2.52, -6.287, -6.202], [-1.244, -3.777, -5.42], [-1.25, -1.322, -5.348], [-6.305, -8.865, -5.343], [-3.766, -1.197, -5.335], [-3.797, -8.758, -5.342], [-6.286, -6.229, -5.344], [-3.784, -6.352, -5.332], [-3.774, -3.776, -5.278], [-6.286, -5.016, -4.464], [-1.262, -0.004, -4.467], [-1.253, -2.536, -4.466], [-6.291, -7.546, -4.467], [-3.778, -2.502, -4.438], [-3.782, -5.05, -4.437], [-3.776, 0.004, -4.432], [-3.784, -7.555, -4.431], [-5.036, -10.071, -3.561], [-5.036, -7.553, -3.561], [-5.036, -5.036, -3.561], [-2.518, -10.071, -3.561], [-2.518, -7.553, -3.561], [-2.518, -5.036, -3.561], [-2.518, -2.518, -3.561], [-5.036, -2.518, -3.561], [-5.036, -8.812, -2.67], [-5.036, -6.294, -2.67], [-5.036, -3.777, -2.67], [-2.518, -8.812, -2.67], [-2.518, -6.294, -2.67], [-2.518, -3.777, -2.67], [-2.518, -1.259, -2.67], [-5.036, -1.259, -2.67], [-1.259, -1.259, -1.78], [-3.777, -8.812, -1.78], [-3.777, -6.294, -1.78], [-3.777, -1.259, -1.78], [-6.294, -8.812, -1.78], [-6.294, -6.294, -1.78], [-1.259, -3.777, -1.78], [-3.777, -3.777, -1.78], [-3.777, -10.071, -0.89], [-3.777, -7.553, -0.89], [-3.777, -5.036, -0.89], [-3.777, 0.0, -0.89], [-6.294, -7.553, -0.89], [-6.294, -5.036, -0.89], [-1.259, -2.518, -0.89], [-3.777, -2.518, -0.89], [-5.036, -2.518, 0.0], [-2.518, -10.071, 0.0], [-2.518, -7.553, 0.0], [-2.518, -2.518, 0.0], [-5.036, -10.071, 0.0], [-5.036, -7.553, 0.0], [-5.036, -5.036, 0.0], [-2.518, -5.036, 0.0], [-5.036, -1.259, 0.89], [-2.518, -8.812, 0.89], [-2.518, -6.294, 0.89], [-2.518, -1.259, 0.89], [-5.036, -8.812, 0.89], [-5.036, -6.294, 0.89], [-5.036, -3.777, 0.89], [-2.518, -3.777, 0.89], [-3.777, -3.777, 1.78], [-3.777, -1.259, 1.78], [-6.294, -8.812, 1.78], [-1.259, -3.777, 1.78], [-1.259, -1.259, 1.78], [-3.777, -8.812, 1.78], [-3.777, -6.294, 1.78], [-6.294, -6.294, 1.78], [-3.777, -2.518, 2.67], [-6.294, -10.071, 2.67], [-6.294, -7.553, 2.67], [-1.259, -2.518, 2.67], [-3.777, -10.071, 2.67], [-3.777, -7.553, 2.67], [-3.777, -5.036, 2.67], [-1.259, -5.036, 2.67], [-2.518, -5.036, 3.561], [-2.518, -2.518, 3.561], [-5.036, -10.071, 3.561], [-5.036, -5.036, 3.561], [-5.036, -2.518, 3.561], [-2.518, -10.071, 3.561], [-2.518, -7.553, 3.561], [-5.036, -7.553, 3.561], [-5.034, -1.259, 4.437], [-2.521, -1.259, 4.447], [-2.514, -8.807, 4.449], [-5.044, -3.78, 4.447], [-5.039, -8.811, 4.453], [-5.047, -6.297, 4.457], [-2.514, -3.778, 4.455], [-2.514, -6.293, 4.458], [-3.77, -8.817, 5.312], [-3.784, -6.294, 5.308], [-3.789, -3.767, 5.311], [-3.791, -1.234, 5.332], [-1.246, -1.28, 5.322], [-1.25, -3.798, 5.372], [-6.301, -8.794, 5.374], [-6.297, -6.293, 5.4], [-3.785, -7.556, 6.172], [-3.788, -5.031, 6.168], [-1.237, -0.032, 6.169], [-3.79, -2.476, 6.183], [-1.244, -2.556, 6.248], [-6.303, -10.04, 6.26], [-1.259, -5.04, 6.328], [-6.307, -7.549, 6.328], [-2.564, -2.517, 7.067], [-2.483, -0.004, 7.07], [-2.598, -5.033, 7.118], [-4.974, -7.56, 7.146], [-2.612, -7.551, 7.161], [-2.556, -10.065, 7.159], [-4.992, -2.524, 7.162], [-4.961, -5.038, 7.188], [-2.36, -1.262, 7.815], [-2.903, -3.759, 7.912], [-4.667, -8.854, 7.92], [-2.947, -6.272, 7.963], [-2.999, -8.822, 8.002], [-4.592, -6.305, 8.005], [-4.557, -3.778, 8.001], [-5.069, -1.261, 8.044], [-1.354, -1.282, 8.693], [-4.164, -1.209, 9.082], [-2.362, -3.66, 9.142], [-5.224, -8.95, 9.176], [-2.426, -6.256, 9.214], [-4.962, -6.364, 9.339], [-2.724, -8.796, 9.355], [-4.828, -3.737, 9.377], [-4.274, -7.928, 10.642], [-3.383, -2.72, 10.548], [-6.631, -9.867, 10.82], [-2.663, -5.813, 10.823], [-1.6, -0.698, 11.037], [-5.201, -4.983, 11.109], [-6.612, -7.374, 12.531], [-5.427, -2.295, 12.553], [-4.087, -6.576, 12.848], [-2.921, -1.493, 12.848], [-4.102, -9.246, 13.175], [-2.846, -4.219, 12.998], [-5.429, -4.952, 14.398], [-6.691, -9.99, 14.441], [-5.383, -7.635, 14.78], [-4.119, -2.641, 14.744], [-2.864, -6.934, 15.122], [-1.614, -1.93, 15.108], [-2.844, -4.323, 16.336], [-4.114, -9.359, 16.342], [-6.626, -8.645, 16.699], [-5.359, -3.619, 16.686], [-5.363, -6.276, 17.024], [-4.097, -1.261, 17.005], [-2.882, -7.002, 18.301], [-1.619, -1.965, 18.29], [-2.858, -9.681, 18.622], [-1.625, -4.635, 18.625], [-5.377, -8.958, 18.968], [-4.135, -3.933, 18.977], [-5.396, -6.33, 20.209], [-4.066, -1.327, 20.203], [-1.584, -0.6, 20.518], [-2.886, -5.607, 20.591], [-2.814, -8.294, 20.882], [-1.53, -3.306, 20.9]]}}], "notes_on_the_results": {"notes": ["the relaxation of cell 1 stopped before it had settled, so those values aren't a fully relaxed interface's"]}, "run_times": ["structure search with the learned potential PET-MAD, 2 runs (208 to 210 atoms): 1,569 to 1,769 s each on 16 vCPUs (AMD EPYC).", "r²SCAN relaxation in our DFT code (208 atoms): 891 s on 16 vCPUs (Intel Xeon).", "r²SCAN single point in our DFT code (208 atoms): 1,340 s on 16 vCPUs (Intel Xeon)."]}